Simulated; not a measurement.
{"formula": "GdVO3", "space_group": "Pnma", "property": "orbital make-up of the electronic states", "method": {"name": "r²SCAN+U (U = 1 eV on V), with Löwdin's projections of the states", "program": "our DFT code", "known_error": "In our tests on eleven compounds of Cr to Ni, VASP's U, which acts on other orbitals than our DFT code's, gave the d states 1 to 9 points more of the valence edge, in one made the lowest empty state another band's, and moved the d states' centre up by up to 0.4 eV and the anion's p down by up to 0.6 in the five where those were compared, while another choice of orbitals often changes a share by 10 to 60% of itself."}, "notes": ["Our DFT code projects the states on free atoms' orbitals, made orthogonal by Löwdin's method, and our own script averages over energy, so counts and shares are approximate.", "A shell's centre is the mean energy of the middle 80% of its filled states, over all its element's atoms, and its marks are the means around their 10% and 90% points. Its count includes its share of the bonds, so a formally empty shell has one too.", "What a shell has below the lowest energy that is counted, as in the 2s bands of N, O and F, is left out, so its count can be short.", "r²SCAN puts Gd's filled 4f states about 3 eV too high, and its empty ones too low.", "Energies are from the valence-band top, and states are counted down to −12 eV. A shell may have gaps between its marks, so its centre is a mean and needn't be a level. Weight in a distant band can pull a mark far out, and the centre too.", "The U lowers the filled states of the shell that it acts on and raises the empty ones, so these figures depend on its size.", "The shares of the highest filled and the lowest empty state are means over any states that are degenerate with them. Those within 0.3 eV can differ, since a flatter band nearby can outweigh that state.", "The rest of the states lies in shells that aren't named, such as most elements' outer s, or in no orbital, as between the atoms. Most metals' empty p shells aren't projected on, so their neighbours' counts and shares take in part of that weight.", "The d shell of Gd is wide enough to take in part of the neighbours' states, so its weight in the filled states can be too high.", "These states are calculated without spin–orbit coupling, which would split Gd 4f.", "The remaining notes are on the crystal's structure and ground state.", "In our tests on oxides, the gap in r²SCAN with a U missed measured ones by 0.5 eV on average, and was about as often too wide as too narrow.", "r²SCAN+U can choose the wrong magnetic order, or give one to a crystal that really has none."], "caution": "The crystal's structure or ground state is in some doubt; see the notes after the results.", "structure": {"cell": {"a": 5.702, "b": 7.59, "c": 5.33}, "sites": [["Gd", "4c", 0.0676, 0.25, 0.4821], ["V", "4a", 0, 0, 0], ["O", "4c", 0.4625, 0.25, 0.6054], ["O", "8d", 0.1918, 0.5531, 0.6988]], "relaxed_in": "r²SCAN+U (U = 1 eV on V)", "starting_structure": "a calculated one from the Materials Project"}, "values": {"filled_shells": {"Gd 5d": {"electrons_per_atom": 1.2, "centre_eV": -4.91, "lower_mark_eV": -6.3, "upper_mark_eV": -3.1}, "Gd 4f": {"electrons_per_atom": 7.1, "centre_eV": -4.4, "lower_mark_eV": -4.9, "upper_mark_eV": -3.7}, "V 3d": {"electrons_per_atom": 3.1, "centre_eV": -2.69, "lower_mark_eV": -5.9, "upper_mark_eV": -0.2}, "O 2p": {"electrons_per_atom": 5.0, "centre_eV": -4.38, "lower_mark_eV": -6.1, "upper_mark_eV": -2.8}}, "shares_within_0.3_eV_of_the_valence_band_top_percent": {"V 3d": 75, "O 2p": 20, "Gd 5d": 2, "Gd 4f": 1, "the rest": 2}, "shares_within_0.3_eV_of_the_conduction_band_bottom_percent": {"V 3d": 80, "O 2p": 13, "Gd 4f": 4, "Gd 5d": 2, "the rest": 1}, "shares_of_the_highest_filled_state_percent": {"V 3d": 76, "O 2p": 20, "Gd 5d": 2, "the rest": 2}, "shares_of_the_lowest_empty_state_percent": {"V 3d": 83, "O 2p": 11, "Gd 5d": 3, "Gd 4f": 2, "the rest": 1}, "other_spins_edge_below_the_valence_band_top_eV": 2.44, "other_spins_edge_above_the_conduction_band_bottom_eV": 0.97, "top_and_bottom_have_opposite_spins": false}, "ground_state": {"method": "r²SCAN+U", "program": "our DFT code", "energy_above_hull_meV_per_atom": 0, "magnetic_order": "ferrimagnetic"}, "notes_on_the_results": {"notes": ["The remaining notes are on the crystal's structure and ground state.", "The electrons with a U may settle in several states, and this is the lowest that a search found in this cell."]}, "run_times": {"this_property": ["Our DFT code, r²SCAN+U single point with density of states (20 atoms, 120 k-points, 880-point k-mesh for the density of states, spin-polarised): 1.9 min on 16 vCPUs (AMD EPYC)."]}}